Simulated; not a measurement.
{"formula": "CoPaTe2", "space_group": "R3m", "property": "refractive index and optical absorption", "method": {"name": "r²SCAN+rVV10 by independent particles, moved to HSE06's gap, without excitons, local fields, phonons or spin–orbit coupling", "program": "dft", "known_error": "We have no test on magnets, and in our tests on 54 other crystals with direct gaps over 1.2 eV, it missed the refractive index measured below the gap by 3% on average."}, "notes": ["Spin–orbit coupling, which is left out, splits a partly filled f shell, and may change the gap and this spectrum markedly.", "HSE06 can open a false gap in a magnetic chalcogenide, pnictide or intermetallic compound of V, Cr, Fe, Co or Ni that is really a metal, or make a real gap far too wide: in one of our tests three times the measured one.", "The onsets share the error of HSE06's gap. We have no test on such magnets, and in our tests on four magnetic dioxides of actinides HSE06 missed the measured gap by 0.3 eV on average.", "Coordinates of k are in the reciprocal axes of the conventional cell.", "The remaining notes are on the crystal's structure and ground state.", "Few compounds of Pa have been made, so a missing competing phase is likelier than usual.", "A partly filled 5f shell has several states in r²SCAN, and a calculation can end in one that is up to 0.1 eV per atom above the lowest, with another gap and another ranking of the magnetic orders.", "r²SCAN's large moments can open a gap in a chalcogenide or pnictide of Fe, Co or Ni that is really a metal, as FeSe is, though a real gap may also be over twice as wide.", "r²SCAN+rVV10 can choose the wrong magnetic order, or give one to a crystal that really has none.", "r²SCAN puts the magnetic metals Cr, Fe and Co too low in energy beside many of their compounds, so this crystal's energy above the hull may be too high."], "caution": "Some of these results are doubtful; see the notes after them.", "structure": {"cell": {"a": 4.339, "c": 20.913}, "sites": [["Co", "3a", 0, 0, 0], ["Pa", "3a", 0, 0, 0.3749], ["Te", "3a", 0, 0, 0.1258], ["Te", "3a", 0, 0, 0.6134]], "relaxed_in": "r²SCAN+rVV10", "starting_structure": "a calculated one from the Alexandria database"}, "values": {"refractive_index_at_long_wavelengths": 3.65, "electronic_permittivity": 13.4, "refractive_index_at_589_nm": 3.85, "refractive_index_at_589_nm_by_polarisation": {"across c": 4.12, "along c": 3.25}, "birefringence_at_long_wavelengths": 0.679, "birefringence_at_589_nm": 0.871, "abbe_number": null, "onset_of_direct_absorption_at_1_per_μm_eV": 1.18, "onset_above_band_gap_eV": 0.43, "onset_of_direct_absorption_at_10_per_μm_eV": 1.4, "direct_absorption_at_589_nm_per_μm": 25, "efficiency_of_an_ideal_solar_cell_0.5_μm_thick_by_direct_absorption_percent": 17.3}, "ground_state": {"method": "r²SCAN+rVV10", "program": "dft", "energy_above_hull_meV_per_atom": 151, "magnetic_order": "ferrimagnetic"}, "notes_on_the_results": {"notes": ["Every transition is moved up by 0.59 eV, which makes the least direct gap 1.18 eV, as in HSE06. The band gap in HSE06 is 0.74 eV, and without a phonon or the flip of a spin nothing is absorbed between the two.", "The transition across r²SCAN+rVV10's least direct gap, at a point near k = (0, 0.24, 1.33), is weak: its Kane energy 2|p|²/m is 0.09 eV, as a mean over polarisations (0.07 across c and 0.13 along c). The first transition at that point whose mean Kane energy is 1 eV or more lies 2.53 eV higher.", "Up to 8 eV, the mean ε₂, smoothed by 0.1 eV, has peaks of 10 at 1.7 eV, 14 at 2.8 eV and 8.8 at 7.0 eV.", "Light of 589 nm lies above the direct gap, so the index there is the real part of a complex one, which we haven't tested and which can change fast with the wavelength. The mean index rises by 0.0559 from 656 to 486 nm, for an Abbe number of 51.0, which doesn't count, since the crystal absorbs at or near those wavelengths.", "Sunlight (AM1.5G) offers 58.0 mA/cm² above the band gap of 0.74 eV, of which a film 500 nm thick on a mirror, with no reflection at its front, absorbs 41.1 by direct transitions. With only the radiative loss of a perfect absorber with that gap, a film's efficiency would be 17.3%. That is as uncertain as the absorption near the edge.", "The shift exceeds the gap that it corrects, so the strength of the absorption near the edge is uncertain. Where that absorption is strong, the index is uncertain too, even at long wavelengths. In a magnet one shift for all transitions is crude, and those within an ion's own shell, which colour many such crystals, are missing. Local fields would lower the index and the absorption most for light polarised perpendicular to its layers. In our tests on four layered semiconductors, that index less the one within the layers was 0.2 to 0.6 too high, so a large birefringence may be half the real one, and a small one many times too small or of the wrong sign. With Pa, spin–orbit coupling could lower the edge by anything from almost nothing to about 1.2 eV, and no value from this spectrum is corrected for that. If p, d or f levels of Pa and Te form a band edge, spin–orbit coupling mixes them, which can brighten a weak or forbidden transition, though not one that parity forbids. r²SCAN+rVV10 misplaces the f levels of Pa, so the transitions from or to them are unreliable.", "The remaining notes are on the crystal's structure and ground state.", "The ground state's moments on protactinium are the spins alone, without the orbital moments that spin–orbit coupling brings. The real moments on protactinium, and their order, may be quite different, or they may vanish."]}, "run_times": {"this_property": ["HSE06 single point with band energies, 3 runs (4 atoms, 64 k-points, spin-polarised): from 87 s (bands at 5 k-points) to 3.2 min (bands at 1 k-point) on 16 vCPUs (AMD EPYC), summing to 6.6 min.", "PBEsol+U single point, 3 runs (4 atoms, 25 k-points, spin-polarised): 3 to 20 s each on 4 vCPUs (AMD EPYC), summing to 35 s.", "PBEsol+U search for the lowest filling of the orbitals (4 atoms, 25 k-points, spin-polarised, light settings): 7 s on 4 vCPUs (AMD EPYC).", "r²SCAN+rVV10 single point with independent-particle optics, 2 runs (4 atoms, 392 k-points, spin-polarised): 56 s (1 k-point for the optics, 25 empty bands) and 5.0 min (38 empty bands, k·p interpolation between the k-points) on 4 vCPUs (AMD EPYC).", "Together these used 2.2 vCPU-hours."]}}